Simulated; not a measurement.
{"formula": "Ba12Zn6Al", "space_group": "Im-3", "property": "electric field gradients and quadrupole couplings", "method": {"name": "r²SCAN", "program": "dft", "known_error": "These runs use the DFT code's usual PAW data, as the ground state did."}, "notes": ["The gradients are for atoms at rest. Vzz is the tensor's principal value of largest size. A coupling is the size of eQVzz/h, for the isotope's tabulated quadrupole moment Q (Stone, IAEA, INDC(NDS)-0833, 2021).", "The gradients are those of the magnetic state, whose order, uneven filling of the orbitals or slight distortion can give a site a gradient or an asymmetry that the structure's symmetry forbids. Where it makes a site's atoms differ, the largest is given. An NQR line leaves out the hyperfine field of that order, which would split it.", "The remaining notes are on the crystal's structure and ground state.", "r²SCAN can give a metal moments that are too large, or that the real one lacks, and can choose the wrong order."], "caution": "Some of these results are doubtful; see the notes after them.", "structure": {"cell": {"a": 11.725}, "sites": [["Ba", "24g", 0, 0.186, 0.2944], ["Zn", "12e", 0.1077, 0, 0.5], ["Al", "2a", 0, 0, 0]], "relaxed_in": "r²SCAN", "starting_structure": "a guess, made by putting other elements into a known structure and scaling its cell"}, "values": {"sites": {"Ba": {"Vzz_1e21_V_per_m2": 6.64, "asymmetry": 0.49, "isotope": "137Ba", "quadrupole_coupling_size_MHz": 37.9, "highest_NQR_line_MHz": 19.7}, "Zn": {"Vzz_1e21_V_per_m2": -3.22, "asymmetry": 0.91, "Vzz_axis": "along ⟨100⟩", "isotope": "67Zn", "quadrupole_coupling_size_MHz": 9.5, "highest_NQR_line_MHz": 2.55}, "Al": {"Vzz_1e21_V_per_m2": 0.0}}}, "ground_state": {"method": "r²SCAN", "program": "dft", "energy_above_hull_meV_per_atom": 57, "magnetic_order": "ferromagnetic", "kind_of_order_is_decided_in_this_method": false}, "notes_on_the_results": {"notes": ["At Ba, a coarser mesh of k-points may change the gradient by up to a quarter, or by 0.04 × 10²¹ V/m² where it is small.", "Where the asymmetry is near 1, Vzz's sign and axis say little.", "The remaining notes are on the crystal's structure and ground state.", "The magnetic order is undecided, since the lowest states are too close to rank with confidence."]}, "run_times": {"this_property": ["r²SCAN single point with electric field gradients, 2 runs (19 atoms, 256 k-points, spin-polarised): 2.8 to 15 min each on 4 vCPUs (Intel Xeon).", "r²SCAN single point with electric field gradients on a coarser k-mesh as a check, 2 runs (19 atoms, 5×5×5 k-mesh, spin-polarised): 5.3 to 5.6 min each on 4 vCPUs (Intel Xeon).", "Together these used 1.9 vCPU-hours."]}}